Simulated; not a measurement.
{"material": "ZrO2 with Al on 6.25% of the cation sites and F on 3.12% of the anion sites, stress-free", "wanted": "its permittivity, stiffness and piezoelectric constants", "series": ["Fluorite oxides with 2 Al on cation sites and 2 F on anion sites, in a cell of 32 formula units, stress-free: the host changes", "ZrO2 with n Al on cation sites and n F on anion sites, in a cell of 32 formula units, stress-free: the number n changes", "ZrO2 with 2 X on cation sites and 2 F on anion sites, in a cell of 32 formula units, stress-free: the element X changes", "ZrO2 with 2 Al on cation sites and 2 X on anion sites, in a cell of 32 formula units, stress-free: the element X changes"], "method": "Plane-wave PAW DFT in our DFT code, at 0 K, in a neutral periodic cell of 32 formula units, Zr30Al2O62F2, with a smooth cutoff centred at 570 eV (510 in HSE06). Structures were searched with the learned potential PET-MAD, and relaxed on the forces of r²SCAN+rVV10. The cations are in one fixed quasi-random arrangement. Vacancies and guest anions are on the lowest sites that a search of each stress-free phase found. The search for the tetragonal phase leans against forms in which Hf and Zr lose their eighth bond, so such a form can lie lower. The cell's edges are relaxed and its angles held, but for the monoclinic one. Values in r²SCAN, PBEsol, LDA and HSE06 are each relaxed again in that functional, on its own lattice. Gaps are between the last filled and the first empty level on four k-points that include Γ, after a search for lower electronic states. Optical permittivities and Born charges are by perturbation theory, on k-points that our DFT code refines. The ions' harmonic response, the stiffness and the Berry phases are by finite differences on the k-point (¼, ¼, ¼), and in HSE06 on those four points.", "definitions": "Permittivities are relative and at fixed strain, stiffnesses are at fixed field, and piezoelectric constants are the proper ones. All are those of one domain, with no part from moving walls, hopping defects or a change of phase. Axes 1, 2 and 3 are x, y and z, which lie along or near each cell's a, b and c. In the polar phase a is the long axis, and c points along the polarisation as counted from the fluorite structure. The tetragonal phase has a cell like the fluorite's, and its fourfold axis is that of its largest shift, which is usually a. d33f is along c, with the plane across it clamped. A mean is a third of the trace. The effective polar frequency is that at which one vibration with all the Born charges' strength would give the ions' part of the permittivity. The shifts are means along axis 3, for a field or a strain along it, and linearity is tested only there. Coordinations are Hoppe's effective ones.", "known_errors": ["Mean errors of r²SCAN+rVV10 against measurements at room temperature, with marks that were set beforehand: monoclinic and polar fluorites' static permittivity, 17% on 4 values (mark 25%); bulk yttria-stabilised zirconia's static permittivity, 21% on 4 values (mark 20%) and 44% on 1 change with doping, which misses; doped tetragonal and cubic films' static permittivity, 41% on 6 values (mark 25%), which misses; yttria-stabilised zirconia's optical permittivity, 9% on 1 value (mark 10%).", "For HfO2 and its alloys alone, the sizes were off by these amounts: static permittivity −31 to +145% (8 values).", "For ZrO2 and its alloys alone, the sizes were off by these amounts: static permittivity −11 to +27% (6 values); optical permittivity +9% (1 value).", "Laboratories differ by up to about half on these permittivities. Stiffnesses, piezoelectric constants, strained films and uncompensated vacancies weren't checked against measurements.", "Against denser k-meshes, in one or two doped cells, the semilocal permittivities, stiffnesses and e33 moved by 0.2% at most, and the shears' e by under 2%, but the one k-point splits tetragonal HfO2's two equal principal values by up to 6%.", "In 16 polar cells VASP, along our DFT code's patterns of shifts, differed on average by 2.9% in the ions' part of ε33, 3.7% in e33 and 0.6% in C33.", "In 3 doped hafnias, the standard deviation between two or three quasi-random arrangements was 0 to 2% in the monoclinic phase's mean static permittivity, 1 to 5% in the polar one's, 18 to 39% in the tetragonal one's and 7 to 43% in e33.", "In 5 doped zirconias, the standard deviation between two or three quasi-random arrangements was 0 to 1% in the monoclinic phase's mean static permittivity, 1 to 10% in the polar one's, 2 to 7% in the tetragonal one's and 3 to 32% in e33."], "phases": {"polar orthorhombic (Pca2₁)": {"mean_static_permittivity": {"r²SCAN+rVV10": 25.4, "r²SCAN": 26.1, "PBEsol": 26.7, "LDA": 25.5, "HSE06": 25.1}, "static_permittivity_11_22_33": {"r²SCAN+rVV10": [20.8, 26.7, 28.5], "r²SCAN": [20.8, 28.0, 29.5], "PBEsol": [22.7, 28.5, 29.0], "LDA": [21.8, 26.8, 27.9], "HSE06": [20.3, 26.9, 28.1]}, "mean_optical_permittivity": {"r²SCAN+rVV10": 4.88, "r²SCAN": 4.86, "PBEsol": 5.32, "LDA": 5.31, "HSE06": 4.53}, "e33_C_per_m2": {"r²SCAN+rVV10": -1.76, "r²SCAN": -1.57, "PBEsol": -1.67, "LDA": -1.99, "HSE06": -1.48}, "e31_C_per_m2": {"r²SCAN+rVV10": -2.11, "r²SCAN": -2.34, "PBEsol": -2.03, "LDA": -1.71, "HSE06": -2.43}, "e32_C_per_m2": {"r²SCAN+rVV10": -1.96, "r²SCAN": -1.93, "PBEsol": -1.82, "LDA": -1.77, "HSE06": -1.81}, "e15_C_per_m2": {"r²SCAN+rVV10": -0.55, "r²SCAN": -0.53, "PBEsol": -0.67, "LDA": -0.66, "HSE06": -0.54}, "e24_C_per_m2": {"r²SCAN+rVV10": 0.76, "r²SCAN": 0.79, "PBEsol": 0.77, "LDA": 0.64, "HSE06": 0.69}, "d33_pm_per_V": {"r²SCAN+rVV10": -2.6, "r²SCAN": -1.9, "PBEsol": -2.8, "LDA": -4.2, "HSE06": -1.6}, "d31_pm_per_V": {"r²SCAN+rVV10": -4.9, "r²SCAN": -6.4, "PBEsol": -5.1, "LDA": -3.4, "HSE06": -7.2}, "d32_pm_per_V": {"r²SCAN+rVV10": -2.6, "r²SCAN": -2.5, "PBEsol": -2.0, "LDA": -1.6, "HSE06": -2.0}, "d15_pm_per_V": {"r²SCAN+rVV10": -9.1, "r²SCAN": -9.0, "PBEsol": -13.4, "LDA": -12.5, "HSE06": -9.4}, "d24_pm_per_V": {"r²SCAN+rVV10": 10.1, "r²SCAN": 10.4, "PBEsol": 11.4, "LDA": 7.8, "HSE06": 8.6}, "d33f_pm_per_V": {"r²SCAN+rVV10": -4.73, "r²SCAN": -4.16, "PBEsol": -4.8, "LDA": -5.73, "HSE06": -3.8}, "C11_C22_C33_GPa": {"r²SCAN+rVV10": [324, 375, 378], "r²SCAN": [299, 374, 380], "PBEsol": [317, 361, 363], "LDA": [356, 384, 375], "HSE06": [293, 388, 391]}, "C23_C13_C12_GPa": {"r²SCAN+rVV10": [128, 95, 125], "r²SCAN": [128, 88, 114], "PBEsol": [126, 96, 125], "LDA": [134, 111, 147], "HSE06": [131, 84, 112]}, "C44_C55_C66_GPa": {"r²SCAN+rVV10": [73, 66, 107], "r²SCAN": [74, 61, 100], "PBEsol": [64, 60, 102], "LDA": [69, 66, 113], "HSE06": [78, 60, 101]}, "Hill_bulk_and_shear_moduli_GPa": {"r²SCAN+rVV10": [196, 94], "r²SCAN": [188, 92], "PBEsol": [192, 87], "LDA": [210, 93], "HSE06": [189, 93]}, "gap_eV": {"r²SCAN+rVV10": 4.44, "r²SCAN": 4.46, "PBEsol": 3.91, "LDA": 3.91, "HSE06": 5.63}, "lattice_constants_A": {"r²SCAN+rVV10": [5.278, 5.042, 5.072], "r²SCAN": [5.299, 5.053, 5.085], "PBEsol": [5.262, 5.033, 5.061], "LDA": [5.212, 4.999, 5.021], "HSE06": [5.283, 5.037, 5.071]}, "what_explains_them_in_r²SCAN+rVV10": {"volume_per_cation_site_A3": 33.74, "density_g_per_cm3": 5.876, "by_element": {"Al": {"coordination": 5.0, "bond_A": 1.903, "bader_charge_e": 2.6, "mean_born_charge_e": 3.4, "shift_against_O_pm_per_MV_per_cm": 0.73, "shift_against_O_pm_per_percent_of_strain": -1.61}, "Zr": {"coordination": 6.6, "bond_A": 2.137, "bader_charge_e": 2.69, "mean_born_charge_e": 5.32, "shift_against_O_pm_per_MV_per_cm": 1.0, "shift_against_O_pm_per_percent_of_strain": -1.22}, "O": {"coordination": 3.3, "bond_A": 2.12, "bader_charge_e": -1.36, "mean_born_charge_e": -2.64}, "F": {"coordination": 2.1, "bond_A": 2.106, "bader_charge_e": -0.84, "mean_born_charge_e": -1.53, "shift_against_O_pm_per_MV_per_cm": -0.85, "shift_against_O_pm_per_percent_of_strain": 0.34}}, "largest_shear_stress_that_the_held_shape_leaves_GPa": 0.9, "anions'_mean_polar_shift_A": 0.248, "vacancies'_and_guest_anions'_sites": [{"what": "F", "bonded_sites": ["Al", "Zr", "Zr"], "nearest_dopant_A": 2.1}, {"what": "F", "bonded_sites": ["Al", "Zr", "Zr"], "nearest_dopant_A": 2.0}], "effective_polar_frequency_per_cm": 298, "ions'_part_of_the_permittivity_33": {"linear": 23.7, "between fields of ±1 MV/cm": 23.7}, "with_the_ions_clamped": {"e33_C_per_m2": 0.59, "C33_GPa": 430}, "ions'_part_of_e33_C_per_m2": {"linear": -2.35, "between strains of ±0.5%": -2.35}}}, "tetragonal (P4₂/nmc)": {"mean_static_permittivity": {"r²SCAN+rVV10": 39.1, "r²SCAN": 42.4, "PBEsol": 41.8, "LDA": 35.7, "HSE06": 40.4}, "static_permittivity's_principal_values": {"r²SCAN+rVV10": [19.1, 48.1, 50.2], "r²SCAN": [19.0, 52.5, 55.9], "PBEsol": [20.5, 51.1, 53.7], "LDA": [21.0, 42.5, 43.5], "HSE06": [19.2, 49.2, 52.9]}, "mean_optical_permittivity": {"r²SCAN+rVV10": 4.92, "r²SCAN": 4.89, "PBEsol": 5.37, "LDA": 5.37, "HSE06": 4.57}, "Hill_bulk_and_shear_moduli_GPa": {"r²SCAN+rVV10": [192, 66]}, "gap_eV": {"r²SCAN+rVV10": 4.61, "r²SCAN": 4.63, "PBEsol": 4.09, "LDA": 4.08, "HSE06": 5.8}, "lattice_constants_A": {"r²SCAN+rVV10": [5.209, 5.071, 5.067], "r²SCAN": [5.233, 5.083, 5.077], "PBEsol": [5.189, 5.06, 5.056], "LDA": [5.121, 5.022, 5.021], "HSE06": [5.213, 5.068, 5.062]}, "share_of_Hf_and_Zr_with_eight_bonds_of_those_that_vacancies_allow": {"r²SCAN+rVV10": 0.87, "r²SCAN": 0.83, "PBEsol": 0.87, "LDA": 0.9, "HSE06": 0.8}, "what_explains_them_in_r²SCAN+rVV10": {"volume_per_cation_site_A3": 33.46, "density_g_per_cm3": 5.925, "by_element": {"Al": {"coordination": 4.5, "bond_A": 1.851, "bader_charge_e": 2.6, "mean_born_charge_e": 3.26, "shift_against_O_pm_per_MV_per_cm": 1.21}, "Zr": {"coordination": 6.5, "bond_A": 2.143, "bader_charge_e": 2.7, "mean_born_charge_e": 5.36, "shift_against_O_pm_per_MV_per_cm": 1.87}, "O": {"coordination": 3.2, "bond_A": 2.118, "bader_charge_e": -1.36, "mean_born_charge_e": -2.65}, "F": {"coordination": 1.8, "bond_A": 2.061, "bader_charge_e": -0.84, "mean_born_charge_e": -1.52, "shift_against_O_pm_per_MV_per_cm": -0.41}}, "largest_shear_stress_that_the_held_shape_leaves_GPa": 0.4, "anions'_mean_tetragonal_shift_along_a_b_c_A": [0.3, 0.0, 0.06], "vacancies'_and_guest_anions'_sites": [{"what": "F", "bonded_sites": ["Al", "Zr", "Zr", "Zr"], "nearest_dopant_A": 2.1}, {"what": "F", "bonded_sites": ["Zr", "Zr", "Zr", "Zr"], "nearest_dopant_A": 4.1}], "effective_polar_frequency_per_cm": 231, "ions'_part_of_the_permittivity_33": {"linear": 44.8, "between fields of ±1 MV/cm": 44.9}}}, "monoclinic (P2₁/c)": {"mean_static_permittivity": {"r²SCAN+rVV10": 19.4, "r²SCAN": 20.1, "PBEsol": 20.3, "LDA": 19.1, "HSE06": 19.3}, "static_permittivity's_principal_values": {"r²SCAN+rVV10": [15.9, 20.5, 21.8], "r²SCAN": [16.4, 21.1, 22.7], "PBEsol": [16.6, 21.4, 22.8], "LDA": [15.7, 20.1, 21.5], "HSE06": [16.1, 20.2, 21.7]}, "mean_optical_permittivity": {"r²SCAN+rVV10": 4.72, "r²SCAN": 4.7, "PBEsol": 5.13, "LDA": 5.12, "HSE06": 4.39}, "Hill_bulk_and_shear_moduli_GPa": {"r²SCAN+rVV10": [202, 84]}, "gap_eV": {"r²SCAN+rVV10": 4.15, "r²SCAN": 4.2, "PBEsol": 3.59, "LDA": 3.57, "HSE06": 5.35}, "lattice_constants_A": {"r²SCAN+rVV10": [5.329, 5.126, 5.165], "r²SCAN": [5.352, 5.143, 5.167], "PBEsol": [5.312, 5.118, 5.162], "LDA": [5.258, 5.076, 5.132], "HSE06": [5.335, 5.136, 5.151]}, "what_explains_them_in_r²SCAN+rVV10": {"angles_deg": [90.0, 90.0, 98.9], "volume_per_cation_site_A3": 34.85, "density_g_per_cm3": 5.688, "by_element": {"Al": {"coordination": 5.7, "bond_A": 1.938, "bader_charge_e": 2.6, "mean_born_charge_e": 3.43, "shift_against_O_pm_per_MV_per_cm": 0.8}, "Zr": {"coordination": 6.6, "bond_A": 2.134, "bader_charge_e": 2.68, "mean_born_charge_e": 5.25, "shift_against_O_pm_per_MV_per_cm": 0.57}, "O": {"coordination": 3.3, "bond_A": 2.12, "bader_charge_e": -1.35, "mean_born_charge_e": -2.6}, "F": {"coordination": 2.4, "bond_A": 2.119, "bader_charge_e": -0.86, "mean_born_charge_e": -1.49, "shift_against_O_pm_per_MV_per_cm": -0.63}}, "largest_shear_stress_that_the_held_shape_leaves_GPa": 0.3, "vacancies'_and_guest_anions'_sites": [{"what": "F", "bonded_sites": ["Al", "Zr", "Zr"], "nearest_dopant_A": 2.1}, {"what": "F", "bonded_sites": ["Al", "Zr", "Zr"], "nearest_dopant_A": 2.0}], "effective_polar_frequency_per_cm": 346, "ions'_part_of_the_permittivity_33": {"linear": 15.6, "between fields of ±1 MV/cm": 15.6}}}}, "changes": {"from": "ZrO2, stress-free", "the polar phase's mean static permittivity": {"r²SCAN+rVV10": 0.4, "r²SCAN": 0.3, "PBEsol": 0.3, "LDA": 1.0, "HSE06": 0.3, "methods_agree_on_the_sign": "too close to tell"}, "the polar phase's e33, in C/m²": {"r²SCAN+rVV10": -0.1, "r²SCAN": -0.09, "PBEsol": -0.11, "LDA": -0.21, "HSE06": -0.07, "methods_agree_on_the_sign": "yes"}, "the polar phase's d33 with its plane clamped, in pm/V": {"r²SCAN+rVV10": -0.3, "r²SCAN": -0.26, "PBEsol": -0.51, "LDA": -0.97, "HSE06": -0.24, "methods_agree_on_the_sign": "yes"}, "the tetragonal phase's mean static permittivity": {"r²SCAN+rVV10": -9.6, "r²SCAN": -14.4, "PBEsol": -9.7, "LDA": -4.5, "HSE06": -11.9, "methods_agree_on_the_sign": "yes"}, "the monoclinic phase's mean static permittivity": {"r²SCAN+rVV10": -0.4, "r²SCAN": 0.0, "PBEsol": -0.3, "LDA": -0.4, "HSE06": 0.1, "methods_agree_on_the_sign": "too close to tell"}}, "r²SCAN+rVV10_structure_of_the_polar_phase": {"cell_A": [[10.557, 0.0, 0.0], [0.0, 10.084, 0.0], [0.0, 0.0, 10.143]], "fractional_positions": {"Al": "0.9953 0.9951 0.9905; 0.7912 0.4903 0.7259", "Zr": "0.9864 0.9909 0.5006; 0.0118 0.7580 0.7538; 0.0155 0.7626 0.2419; 0.9777 0.4924 0.9922; 0.9899 0.4943 0.4964; 0.0057 0.2496 0.7514; 0.0141 0.2533 0.2458; 0.7648 0.9892 0.7538; 0.7642 0.9925 0.2574; 0.7406 0.7625 0.0046; 0.7361 0.7564 0.5008; 0.7683 0.4921 0.2540; 0.7259 0.2724 0.9945; 0.7379 0.2645 0.5094; 0.4887 0.9941 0.9987; 0.4862 0.9940 0.5020; 0.5061 0.7555 0.7456; 0.5158 0.7556 0.2501; 0.4789 0.4916 0.0063; 0.4870 0.4920 0.5053; 0.5123 0.2583 0.7529; 0.5169 0.2591 0.2562; 0.2609 0.9916 0.7537; 0.2675 0.9908 0.2502; 0.2351 0.7574 0.0011; 0.2330 0.7575 0.4999; 0.2597 0.4902 0.7507; 0.2630 0.4878 0.2524; 0.2282 0.2518 0.0007; 0.2350 0.2567 0.5013", "O": "0.8562 0.8435 0.8643; 0.8856 0.8578 0.6201; 0.8642 0.8541 0.3690; 0.9002 0.8838 0.1098; 0.9270 0.5868 0.8114; 0.8168 0.5907 0.5717; 0.9343 0.5930 0.3205; 0.8190 0.5982 0.0776; 0.8439 0.3670 0.8628; 0.8908 0.3642 0.6237; 0.8667 0.3552 0.3735; 0.8823 0.3559 0.1182; 0.9266 0.0893 0.8482; 0.8248 0.1006 0.5898; 0.9294 0.0925 0.3284; 0.6116 0.8734 0.8748; 0.6355 0.8937 0.6258; 0.6154 0.8940 0.3747; 0.6454 0.8945 0.1247; 0.5671 0.6616 0.5711; 0.6831 0.6587 0.3217; 0.5696 0.6597 0.0678; 0.5925 0.3771 0.8905; 0.6486 0.3982 0.6440; 0.6178 0.3942 0.3843; 0.6328 0.3981 0.1322; 0.6736 0.1448 0.8364; 0.5707 0.1618 0.5755; 0.6834 0.1577 0.3316; 0.5696 0.1553 0.0833; 0.3599 0.8561 0.8736; 0.3843 0.8575 0.6252; 0.3658 0.8553 0.3752; 0.3957 0.8592 0.1234; 0.4319 0.5908 0.8245; 0.3193 0.5935 0.5755; 0.4334 0.5892 0.3231; 0.3146 0.5913 0.0776; 0.3509 0.3582 0.8773; 0.3874 0.3582 0.6278; 0.3660 0.3570 0.3794; 0.3829 0.3527 0.1290; 0.4292 0.0905 0.8242; 0.3188 0.0916 0.5753; 0.4327 0.0930 0.3269; 0.3187 0.0888 0.0708; 0.1047 0.8972 0.8870; 0.1345 0.8920 0.6292; 0.1140 0.8929 0.3769; 0.1500 0.8792 0.1338; 0.1784 0.6582 0.8234; 0.0681 0.6590 0.5738; 0.1800 0.6555 0.3244; 0.0638 0.6558 0.0673; 0.1017 0.3862 0.8724; 0.1372 0.3916 0.6230; 0.1152 0.3896 0.3725; 0.1322 0.3873 0.1226; 0.1772 0.1572 0.8211; 0.0684 0.1554 0.5764; 0.1814 0.1567 0.3232; 0.0628 0.1388 0.0743", "F": "0.8111 0.1076 0.0856; 0.6886 0.6254 0.8124"}}, "run_times": ["one phase's search with PET-MAD, and its r²SCAN+rVV10 relaxations in our DFT code, 6 runs (96 atoms): 700 to 4,196 s each on 8 vCPUs (AMD EPYC).", "r²SCAN+rVV10 relaxations and responses to fields and strains, for 3 phases, in our DFT code (96 atoms): 3,358 s on 16 vCPUs (AMD EPYC).", "the phases relaxed again in r²SCAN, in our DFT code, with steps from PET-MAD (96 atoms): 176 s on 8 vCPUs (AMD EPYC).", "r²SCAN relaxations and responses to fields and strains, for 3 phases, in our DFT code (96 atoms): 1,652 s on 16 vCPUs (AMD EPYC).", "the phases relaxed again in PBEsol, in our DFT code, with steps from PET-MAD (96 atoms): 136 s on 8 vCPUs (AMD EPYC).", "PBEsol relaxations and responses to fields and strains, for 3 phases, in our DFT code (96 atoms): 1,109 s on 16 vCPUs (AMD EPYC).", "the phases relaxed again in LDA, in our DFT code, with steps from PET-MAD (96 atoms): 193 s on 8 vCPUs (AMD EPYC).", "LDA relaxations and responses to fields and strains, for 3 phases, in our DFT code (96 atoms): 984 s on 16 vCPUs (AMD EPYC).", "HSE06 relaxations and responses to fields and strains, for 3 phases, in our DFT code (96 atoms): 334 s on one H200."]}